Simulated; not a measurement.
{"formula": "NaMgUBr6", "space_group": "P-31c", "property": "magnetic ground state among collinear orders", "method": {"name": "r²SCAN+U (U = 1 eV on uranium)", "program": "dft", "known_error": "On oxides and halides of Ce and uranium we have tested it on only two measured magnets, which are too few to give its error."}, "notes": ["The moments are spins alone, and a site's is that within a sphere whose radius is about 0.4 of its atom's shortest bond.", "The values with spin–orbit coupling rest on a further run, with no atom moved and the spins started along c. All the others leave it out. A small change in an actinide's spin doesn't show that the coupling matters little.", "The moments on uranium are the spins alone, without the orbital moment, which opposes the spin and is usually as large or larger. The real moments on uranium, and their order, may be quite different, or they may vanish.", "In our tests on UO₂, CeO₂ and CeF₃, the gap in r²SCAN+U was about 1 to 3 eV too narrow (against the measured gaps in Chen and Kaltsoyannis, J. Phys. Chem. C 126, 11426, 2022; Lukens et al., Chemical Science, 2023; and Itoh et al., Journal of Luminescence, 2009).", "With spin–orbit coupling a gap in r²SCAN+U is usually too narrow, so it needn't be nearer the real one than the gap without."], "caution": "Some of these results are doubtful; see the notes after them.", "values": {"magnetic_order": "ferromagnetic", "kind_of_order_is_decided_in_this_method": false, "net_moment_μB_per_formula_unit": 3.0, "magnetisation_T": 0.12, "site_moments_μB": {"U": 2.79}, "with_spin_orbit": {"sizes_of_spin_moments_μB": {"U": 2.68}, "net_spin_moment_μB_per_formula_unit": 2.9}, "without_it_on_the_same_k_points": {"sizes_of_spin_moments_μB": {"U": 2.79}, "net_spin_moment_μB_per_formula_unit": 3.0}, "list_of_orders": [{"order": "parallel spins", "energy_meV_per_magnetic_atom": 0}, {"order": "spins opposed in none of the U–U pairs at 7.16 Å and half at 7.72 Å", "energy_meV_per_magnetic_atom": 0.0}, {"order": "spins opposed in none of the U–U pairs at 7.16 Å and all at 7.72 Å", "energy_meV_per_magnetic_atom": 0.0}, {"order": "spins opposed in 2/3 of the U–U pairs at 7.16 Å and 1/3 at 7.72 Å", "energy_meV_per_magnetic_atom": 0.1}]}, "structure": {"cell": {"a": 7.155, "c": 13.044}, "sites": [["Na", "2b", 0, 0, 0], ["Mg", "2c", "1/3", "2/3", 0.25], ["U", "2d", "2/3", "1/3", 0.25], ["Br", "12i", 0.0253, 0.3632, 0.1293]], "relaxed_in": "r²SCAN+U (U = 1 eV on uranium)", "starting_structure": "a calculated one from the Alexandria database"}, "ground_state": {"method": "r²SCAN+U", "program": "dft", "energy_above_hull_meV_per_atom": 33}, "notes_on_the_results": {"notes": ["By their coarse meshes of k-points, the list's energies can be several meV off.", "The magnetic order is undecided, since the lowest states are too close to rank with confidence. One of them has opposed spins and no net moment, and the values are for another. The spins lie 7.2 Å or more apart and hardly couple, so they would be paramagnetic at all but the lowest temperatures.", "This is the lowest state found from seven collinear starts. The list's distances and energies, per U, are from rougher runs with fewer k-points, on the structure relaxed from parallel spins. In the rougher runs, an opposed order at +0.1 meV per U has a gap in r²SCAN+U that is 0.09 eV wider than parallel spins'. The list leaves out further states, from +0.1 up.", "The electrons with a U may settle in several states, and this is the lowest that a search found in this cell. A run that starts from free atoms' orbitals, with high parallel spins, ends instead in a metal. That lies 82 meV per atom above the lowest state that a search of the orbitals finds, with both on a starting guess that a learned potential had relaxed and DFT hadn't."]}}